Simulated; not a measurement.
{"material": "amorphous Ge₅S₇₁Se₂₄", "family": "infrared chalcogenide glasses", "design": {"base": "S", "second": "Se", "second_percent": 24, "third": "Ge", "third_percent": 5, "fourth": null, "fourth_percent": 0}, "nominal_atomic_percent": {"Ge": 5.0, "S": 71.0, "Se": 24.0}, "method": "One cell of this glass, which learned potentials quenched from the melt and DFT then relaxed. One cell's values scatter about the glass's. The melts were cooled under a load, which was chosen to bring six trial glasses near their measured densities. So fast a quench leaves more disorder than a real glass has, and the composition may really crystallise or unmix. VASP then calculated the cells in r²SCAN+rVV10 at one k-point, without spin. A learned potential proposes how the ions follow a strain or a field, and directions in which it slides are pinned. That can leave one cell's modulus a fifth too high. The moduli are Voigt's averages, an upper bound. Neighbours are counted within 0.4 Å of the sum of their covalent radii but not across four-membered rings, and their means are over the atoms. The mean bond length averages each kind of bond's median. The formation energy is from the elements' crystals and molecules, with no correction. The electrons' responses are plain r²SCAN's. The spectrum is of independent electrons on a finer mesh, with the empty bands raised by HSE06's shift. Tauc's line is fitted where α is 100,000 to 400,000 per cm. The index is at 1550 nm, from that spectrum alone. The index leaves out the defects' absorption, below the Tauc gap or under 0.25 eV in r²SCAN. A nearly gapless cell's index can be a fifth from the others'.", "check_against_measurements": {"summary": "Against measurements on chalcogenide films and glasses, this method's mean error, and its root-mean-square error in a change, were: density 3% low and 4% (32 cases, and 1 with no value); Young's modulus 14% low and 20% (32 cases); index 7% high and 11% (18 cases); dielectric constant κ 4% high and 24% (8 cases, and 2 with no value); Tauc gap 22% low and 29% (27 cases). Over amorphous materials of all sorts, they were 1% high and 2% for 50 bond lengths, and 1% high and 13% for 53 coordination numbers. Between like materials the Tauc gap did no better than predicting no change. There were too few cases to judge dielectric constant κ. No formation energy or thermal conductivity was compared.", "properties": {"density": {"bar": "met", "least_change_taken_as_resolved": "10%"}, "Young's modulus": {"bar": "missed, with an error in a change of 20%, against a bar of 13% and 44% for predicting no change", "least_change_taken_as_resolved": "22%"}, "refractive index": {"bar": "missed, with an error in a change of 11%, against a bar of 3.5% and 22% for predicting no change", "least_change_taken_as_resolved": "13%"}, "mean bond length": {"bar": "missed, with an error in a change of 2.7% among films, against a bar of 2% and 22% for predicting no change", "least_change_taken_as_resolved": "4%"}, "mean coordination number": {"bar": "missed, with an error in a change of 13% (15% among films), against a bar of 10% and 69% for predicting no change", "least_change_taken_as_resolved": "17%"}}, "failed": {"Tauc gap, between like materials": "an error in a change of 29%, against a bar of 9% and 24% for predicting no change"}}, "atoms_in_the_cell": {"Ge": 5, "S": 71, "Se": 24}, "density_g_per_cm3": 2.643, "youngs_modulus_gpa": 10.267, "mean_coordination": 2.1, "mean_bond_length_angstrom": 2.165, "formation_energy_ev_per_atom": 0.048, "static_dielectric_constant": 5.147, "refractive_index": 2.141, "tauc_gap_ev": 2.18, "bulk_modulus_gpa": 8.238, "shear_modulus_gpa": 3.973, "electronic_dielectric_constant": 4.649, "hse06_gap_between_levels_at_gamma_ev": 2.61, "failures": [], "structure_from_the_learned_potential": {"cubic_cell_side_angstrom": 14.098, "positions_angstrom": {"Ge": [[13.346, 0.176, 5.914], [11.382, 10.361, 1.686], [7.565, 13.373, 5.817], [7.939, 0.224, 2.627], [1.606, 4.996, 0.134]], "S": [[9.488, 5.55, 7.978], [3.085, 9.673, 11.595], [2.709, 0.435, 13.612], [13.844, 4.136, 4.909], [4.966, 7.38, 0.988], [13.962, 12.044, 0.487], [13.742, 2.576, 13.618], [3.303, 11.449, 4.451], [2.174, 3.819, 1.964], [12.502, 9.246, 0.056], [5.031, 10.887, 1.874], [2.996, 11.372, 1.346], [8.043, 2.698, 11.203], [1.993, 10.757, 3.035], [14.05, 0.748, 7.972], [5.115, 2.22, 1.139], [2.9, 5.872, 5.197], [2.747, 3.381, 7.352], [13.972, 3.306, 11.719], [11.068, 5.48, 13.279], [7.874, 9.745, 5.688], [5.803, 13.597, 8.319], [12.686, 12.178, 2.096], [10.462, 0.085, 9.932], [4.501, 6.519, 11.878], [4.791, 10.176, 3.788], [4.868, 4.017, 9.822], [5.859, 5.642, 10.673], [2.95, 7.827, 5.806], [3.998, 13.298, 12.45], [12.652, 6.509, 10.218], [12.084, 3.659, 8.398], [12.748, 5.84, 4.807], [13.063, 13.801, 11.542], [3.721, 9.047, 9.76], [13.844, 7.037, 3.445], [6.548, 7.52, 7.632], [12.05, 12.184, 12.192], [4.032, 4.799, 6.55], [8.185, 12.494, 3.883], [10.803, 8.628, 7.867], [8.986, 0.077, 13.636], [7.205, 12.313, 9.036], [3.078, 7.45, 1.851], [7.751, 8.688, 3.946], [8.1, 9.267, 0.784], [7.76, 7.925, 9.338], [9.875, 4.513, 2.2], [10.832, 4.39, 6.948], [2.885, 12.995, 10.815], [5.469, 12.821, 6.429], [13.119, 11.845, 8.291], [2.445, 7.523, 9.176], [9.939, 1.192, 2.266], [11.803, 1.558, 5.073], [9.087, 9.35, 8.734], [0.998, 13.824, 4.609], [13.569, 4.329, 0.589], [1.789, 7.244, 0.297], [3.378, 1.634, 6.493], [0.731, 12.949, 8.222], [0.263, 10.019, 0.469], [12.907, 2.7, 3.758], [9.361, 5.911, 12.287], [7.208, 13.782, 0.556], [8.74, 6.916, 4.444], [6.194, 9.334, 6.815], [6.558, 1.588, 3.748], [7.419, 5.414, 4.276], [7.822, 4.34, 8.055], [9.453, 1.886, 0.384]], "Se": [[11.133, 9.322, 3.811], [12.349, 12.097, 6.19], [6.441, 1.253, 11.505], [4.276, 3.794, 2.5], [7.755, 1.618, 5.623], [10.168, 12.162, 10.844], [11.365, 1.199, 11.583], [7.704, 4.825, 2.118], [3.808, 0.439, 1.394], [4.894, 5.537, 13.894], [9.623, 8.094, 11.909], [13.645, 5.184, 8.712], [8.54, 2.515, 9.04], [12.485, 8.515, 9.377], [9.296, 11.13, 0.875], [8.947, 12.639, 7.626], [1.403, 8.22, 7.364], [13.409, 8.974, 4.334], [7.641, 8.991, 12.762], [1.823, 4.429, 11.895], [4.461, 2.635, 11.454], [1.57, 11.248, 11.316], [10.786, 6.265, 1.251], [2.277, 1.522, 4.563]]}}, "structure_relaxed_by_dft": {"cubic_cell_side_angstrom": 14.176, "positions_angstrom": {"Ge": [[13.364, 0.228, 5.858], [11.518, 10.42, 1.639], [7.627, 13.373, 5.79], [8.016, 0.124, 2.596], [1.665, 5.07, 0.175]], "S": [[9.432, 5.589, 7.996], [2.941, 9.675, 11.576], [2.669, 0.522, 13.612], [14.038, 4.156, 4.857], [4.988, 7.402, 1.01], [14.096, 12.056, 0.425], [13.871, 2.606, 13.791], [3.239, 11.459, 4.612], [2.327, 3.853, 1.959], [12.664, 9.237, 0.083], [5.114, 11.172, 2.134], [3.053, 11.478, 1.47], [8.012, 2.718, 11.217], [2.039, 10.786, 3.085], [14.029, 0.739, 7.951], [5.231, 2.2, 1.011], [3.033, 5.85, 5.143], [2.869, 3.346, 7.305], [14.003, 3.372, 11.916], [11.208, 5.409, 13.543], [7.887, 9.832, 5.825], [5.903, 13.672, 8.33], [12.845, 12.207, 2.063], [10.586, 0.203, 9.987], [4.547, 6.633, 11.996], [4.819, 10.28, 3.905], [4.794, 4.135, 9.925], [5.858, 5.702, 10.791], [3.021, 7.778, 5.807], [3.92, 13.405, 12.456], [12.651, 6.624, 10.349], [12.051, 3.762, 8.533], [13.041, 5.906, 4.973], [13.154, 13.936, 11.615], [3.686, 8.993, 9.796], [13.924, 7.096, 3.448], [6.525, 7.621, 7.746], [12.187, 12.259, 12.106], [4.144, 4.758, 6.518], [8.269, 12.464, 3.856], [10.769, 8.651, 7.961], [9.024, 0.106, 13.649], [7.337, 12.439, 9.04], [3.13, 7.464, 1.935], [7.768, 8.826, 4.058], [8.261, 9.308, 0.859], [7.738, 7.98, 9.449], [9.87, 4.491, 2.358], [10.894, 4.543, 7.025], [2.872, 13.052, 10.798], [5.535, 12.839, 6.469], [12.97, 11.946, 8.194], [2.506, 7.433, 9.161], [10.017, 1.093, 2.248], [11.854, 1.708, 5.1], [9.092, 9.401, 8.92], [0.957, 13.945, 4.562], [13.732, 4.328, 0.743], [1.788, 7.321, 0.427], [3.433, 1.614, 6.379], [0.521, 12.99, 8.28], [0.359, 10.07, 0.457], [12.943, 2.79, 3.737], [9.492, 5.73, 12.507], [7.274, 13.807, 0.503], [8.723, 7.027, 4.529], [6.184, 9.439, 6.94], [6.597, 1.489, 3.676], [7.382, 5.546, 4.334], [7.802, 4.32, 8.008], [9.507, 1.858, 0.397]], "Se": [[11.172, 9.398, 3.759], [12.388, 12.202, 6.027], [6.372, 1.317, 11.532], [4.457, 3.822, 2.382], [7.763, 1.54, 5.572], [10.238, 12.402, 10.825], [11.455, 1.256, 11.726], [7.716, 4.891, 2.197], [3.838, 0.505, 1.272], [4.889, 5.554, 13.986], [9.657, 7.888, 12.0], [13.645, 5.23, 8.934], [8.484, 2.514, 9.056], [12.49, 8.587, 9.372], [9.45, 11.18, 0.769], [9.064, 12.774, 7.605], [1.436, 8.075, 7.332], [13.458, 9.033, 4.294], [7.76, 8.849, 12.95], [1.775, 4.526, 12.013], [4.415, 2.755, 11.564], [1.508, 11.304, 11.227], [10.878, 6.199, 1.425], [2.292, 1.524, 4.477]]}}, "run_times": ["melt and quench on a learned NEP in LAMMPS, and an anneal on PET-MAD-S 1.6, 6 runs (100 atoms): 1,239 to 1,314 s each on 4 vCPUs (AMD EPYC).", "r²SCAN+rVV10 relaxation in VASP, 6 runs (100 atoms): 694 to 5,906 s each on 16 vCPUs (AMD EPYC, Intel Xeon).", "r²SCAN response to a field in VASP, 3 runs (100 atoms): 1,392 to 2,053 s each on 16 vCPUs (AMD EPYC).", "r²SCAN+rVV10 force constants in VASP, 3 runs (100 atoms): 490 to 760 s each on 16 vCPUs (AMD EPYC, Intel Xeon).", "r²SCAN+rVV10 elastic constants in VASP, 5 runs (100 atoms): 731 to 6,414 s each on 16 vCPUs (AMD EPYC).", "HSE06 levels in VASP, 4 runs (100 atoms): 164 to 1,217 s each on 16 vCPUs (AMD EPYC, Intel Xeon).", "r²SCAN optical spectrum in VASP, 4 runs (100 atoms): 669 to 2,132 s each on 16 vCPUs (AMD EPYC).", "r²SCAN+rVV10 elastic constants in VASP, with no result: 922 s on 16 vCPUs (Intel Xeon).", "r²SCAN response to a field in VASP, with no result: 651 s on 16 vCPUs (Intel Xeon)."]}